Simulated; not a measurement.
{"formula": "C13H18N2O5", "space_group": "P-1", "property": "electric field gradients and quadrupole couplings", "method": {"name": "r²SCAN+rVV10", "program": "dft", "known_error": "In our tests on 74 crystals, 83 quadrupole couplings of various elements lay typically 10% from the measured ones, and within 25% four times in five, though small ones can be far off."}, "notes": ["The gradients are for atoms at rest. Vzz is the tensor's principal value of largest size. A coupling is the size of eQVzz/h, for the isotope's tabulated quadrupole moment Q (Stone, IAEA, INDC(NDS)-0833, 2021). A site's number counts its element's sites in the structure's order.", "Our tests had no ²H, and no ¹⁴N in a molecule. Where water or a CH₃, NH₃ or NH₄ group turns, a measured coupling is an average, and can be far smaller.", "The remaining notes are on the crystal's structure and ground state.", "In a crystal of molecules, the gap in r²SCAN+rVV10 was typically 35 to 45% narrower than by G₀W₀ in our tests."], "caution": "Some of these results are doubtful; see the notes after them.", "values": {"sites": {"C1": {"Vzz_1e21_V_per_m2": 3.62, "asymmetry": 0.33}, "C2": {"Vzz_1e21_V_per_m2": 2.29, "asymmetry": 0.55}, "C3": {"Vzz_1e21_V_per_m2": 4.2, "asymmetry": 0.81}, "C4": {"Vzz_1e21_V_per_m2": 0.85, "asymmetry": 0.34}, "C5": {"Vzz_1e21_V_per_m2": 3.57, "asymmetry": 0.66}, "C6": {"Vzz_1e21_V_per_m2": -0.56, "asymmetry": 0.8}, "C7": {"Vzz_1e21_V_per_m2": 0.8, "asymmetry": 0.28}, "C8": {"Vzz_1e21_V_per_m2": 3.03, "asymmetry": 0.6}, "C9": {"Vzz_1e21_V_per_m2": 4.21, "asymmetry": 0.12}, "C10": {"Vzz_1e21_V_per_m2": 3.26, "asymmetry": 0.09}, "C11": {"Vzz_1e21_V_per_m2": 0.75, "asymmetry": 0.47}, "C12": {"Vzz_1e21_V_per_m2": -0.62, "asymmetry": 0.75}, "C13": {"Vzz_1e21_V_per_m2": 3.97, "asymmetry": 0.89}, "H1": {"Vzz_1e21_V_per_m2": 2.66, "asymmetry": 0.04, "isotope": "2H", "quadrupole_coupling_size_MHz": 0.184, "highest_NQR_line_MHz": 0.14}, "H2": {"Vzz_1e21_V_per_m2": 2.67, "asymmetry": 0.04, "isotope": "2H", "quadrupole_coupling_size_MHz": 0.185, "highest_NQR_line_MHz": 0.14}, "H3": {"Vzz_1e21_V_per_m2": 1.95, "asymmetry": 0.16, "isotope": "2H", "quadrupole_coupling_size_MHz": 0.135, "highest_NQR_line_MHz": 0.107}, "H4": {"Vzz_1e21_V_per_m2": 2.73, "asymmetry": 0.05, "isotope": "2H", "quadrupole_coupling_size_MHz": 0.189, "highest_NQR_line_MHz": 0.144}, "H5": {"Vzz_1e21_V_per_m2": 2.71, "asymmetry": 0.04, "isotope": "2H", "quadrupole_coupling_size_MHz": 0.187, "highest_NQR_line_MHz": 0.142}, "H6": {"Vzz_1e21_V_per_m2": 2.61, "asymmetry": 0.05, "isotope": "2H", "quadrupole_coupling_size_MHz": 0.18, "highest_NQR_line_MHz": 0.137}, "H7": {"Vzz_1e21_V_per_m2": 2.72, "asymmetry": 0.04, "isotope": "2H", "quadrupole_coupling_size_MHz": 0.188, "highest_NQR_line_MHz": 0.143}, "H8": {"Vzz_1e21_V_per_m2": 2.73, "asymmetry": 0.02, "isotope": "2H", "quadrupole_coupling_size_MHz": 0.189, "highest_NQR_line_MHz": 0.142}, "H9": {"Vzz_1e21_V_per_m2": 2.67, "asymmetry": 0.04, "isotope": "2H", "quadrupole_coupling_size_MHz": 0.184, "highest_NQR_line_MHz": 0.14}, "H10": {"Vzz_1e21_V_per_m2": 2.98, "asymmetry": 0.21, "isotope": "2H", "quadrupole_coupling_size_MHz": 0.206, "highest_NQR_line_MHz": 0.165}, "H11": {"Vzz_1e21_V_per_m2": 2.74, "asymmetry": 0.03, "isotope": "2H", "quadrupole_coupling_size_MHz": 0.19, "highest_NQR_line_MHz": 0.144}, "H12": {"Vzz_1e21_V_per_m2": 2.7, "asymmetry": 0.11, "isotope": "2H", "quadrupole_coupling_size_MHz": 0.187, "highest_NQR_line_MHz": 0.145}, "H13": {"Vzz_1e21_V_per_m2": 3.41, "asymmetry": 0.19, "isotope": "2H", "quadrupole_coupling_size_MHz": 0.235, "highest_NQR_line_MHz": 0.187}, "H14": {"Vzz_1e21_V_per_m2": 2.04, "asymmetry": 0.17, "isotope": "2H", "quadrupole_coupling_size_MHz": 0.141, "highest_NQR_line_MHz": 0.112}, "H15": {"Vzz_1e21_V_per_m2": 2.73, "asymmetry": 0.02, "isotope": "2H", "quadrupole_coupling_size_MHz": 0.188, "highest_NQR_line_MHz": 0.142}, "H16": {"Vzz_1e21_V_per_m2": 2.79, "asymmetry": 0.03, "isotope": "2H", "quadrupole_coupling_size_MHz": 0.193, "highest_NQR_line_MHz": 0.146}, "H17": {"Vzz_1e21_V_per_m2": 2.8, "asymmetry": 0.05, "isotope": "2H", "quadrupole_coupling_size_MHz": 0.194, "highest_NQR_line_MHz": 0.148}, "H18": {"Vzz_1e21_V_per_m2": 2.73, "asymmetry": 0.03, "isotope": "2H", "quadrupole_coupling_size_MHz": 0.189, "highest_NQR_line_MHz": 0.143}, "O1": {"Vzz_1e21_V_per_m2": 12.2, "asymmetry": 0.08, "isotope": "17O", "quadrupole_coupling_size_MHz": 7.54, "highest_NQR_line_MHz": 2.26}, "O2": {"Vzz_1e21_V_per_m2": -12.4, "asymmetry": 0.69, "isotope": "17O", "quadrupole_coupling_size_MHz": 7.66, "highest_NQR_line_MHz": 2.13}, "O3": {"Vzz_1e21_V_per_m2": -14.8, "asymmetry": 0.03, "isotope": "17O", "quadrupole_coupling_size_MHz": 9.15, "highest_NQR_line_MHz": 2.74}, "O4": {"Vzz_1e21_V_per_m2": -13.2, "asymmetry": 0.39, "isotope": "17O", "quadrupole_coupling_size_MHz": 8.19, "highest_NQR_line_MHz": 2.39}, "O5": {"Vzz_1e21_V_per_m2": 12.3, "asymmetry": 0.22, "isotope": "17O", "quadrupole_coupling_size_MHz": 7.59, "highest_NQR_line_MHz": 2.25}, "N1": {"Vzz_1e21_V_per_m2": -8.5, "asymmetry": 0.25, "Vzz_axis": "at 58° to its shortest bond (to C)", "isotope": "14N", "quadrupole_coupling_size_MHz": 4.2, "highest_NQR_line_MHz": 3.41}, "N2": {"Vzz_1e21_V_per_m2": -5.97, "asymmetry": 0.34, "Vzz_axis": "at 90° to the line to its nearest atom, an H", "isotope": "14N", "quadrupole_coupling_size_MHz": 2.95, "highest_NQR_line_MHz": 2.46}}}, "structure": {"cell": {"a": 5.349, "b": 7.072, "c": 17.721, "alpha": 100.21, "beta": 93.16, "gamma": 103.18}, "sites": [["C", "2i", 0.0172, 0.2409, 0.0379], ["C", "2i", 0.0237, 0.8135, 0.8857], ["C", "2i", 0.089, 0.3586, 0.8302], ["C", "2i", 0.09, 0.3778, 0.7473], ["C", "2i", 0.0996, 0.9021, 0.7435], ["C", "2i", 0.1347, 0.6632, 0.3844], ["C", "2i", 0.1659, 0.6996, 0.303], ["C", "2i", 0.1706, 0.2418, 0.1752], ["C", "2i", 0.2654, 0.9222, 0.8734], ["C", "2i", 0.3039, 0.966, 0.8011], ["C", "2i", 0.3263, 0.6913, 0.5179], ["C", "2i", 0.3839, 0.7294, 0.4382], ["C", "2i", 0.4489, 0.2507, 0.4214], ["H", "2i", -0.0062, 0.7407, 0.4094], ["H", "2i", 0.0527, 0.5048, 0.3817], ["H", "2i", 0.1194, 0.7636, 0.0956], ["H", "2i", 0.1187, 0.9294, 0.6855], ["H", "2i", 0.1721, 0.5339, 0.7462], ["H", "2i", 0.1791, 0.7667, 0.5394], ["H", "2i", 0.2343, 0.302, 0.7236], ["H", "2i", 0.2383, 0.8583, 0.3047], ["H", "2i", 0.2395, 0.5337, 0.5151], ["H", "2i", 0.2656, 0.3973, 0.977], ["H", "2i", 0.3098, 0.6262, 0.2776], ["H", "2i", 0.3642, 0.3241, 0.1693], ["H", "2i", 0.3804, 0.4223, 0.0738], ["H", "2i", 0.365, 0.2512, 0.3138], ["H", "2i", 0.4189, 0.9695, 0.9203], ["H", "2i", 0.4693, 0.8869, 0.4414], ["H", "2i", 0.4895, 0.049, 0.7896], ["H", "2i", 0.4741, 0.3499, 0.5843], ["O", "2i", 0.1279, 0.7447, 0.1517], ["O", "2i", 0.1568, 0.8262, 0.0167], ["O", "2i", 0.2257, 0.1804, 0.4312], ["O", "2i", 0.2792, 0.4342, 0.8773], ["O", "2i", 0.4778, 0.7143, 0.6465], ["N", "2i", 0.1335, 0.1977, 0.2444], ["N", "2i", 0.2394, 0.3625, 0.0301]], "relaxed_in": "r²SCAN+rVV10", "starting_structure": "a measured one from the Crystallography Open Database"}, "ground_state": {"method": "r²SCAN+rVV10", "program": "dft", "energy_above_hull_meV_per_atom": 130, "magnetic_order": "none"}, "notes_on_the_results": {"notes": ["By Löwdin's projections, N1's p orbital along the axis of Vzz holds 1.55 electrons, and the two across it 1.17 each on average; N2's p orbital along the axis of Vzz holds 1.61 electrons, and the two across it 1.30 each on average. These counts move charge from anions to cations, so they compare only between sites with like neighbours, and to about 0.03 electron. In our tests such counts followed large changes of a gradient, but not always those of about 10%.", "Where the asymmetry is near 1, Vzz's sign and axis say little.", "The remaining notes are on the crystal's structure and ground state.", "Its volume ends 7% smaller than in the measured structure from which it began. The calculation leaves out thermal and zero-point expansion."]}, "run_times": {"this_property": ["r²SCAN+rVV10 single point with electric field gradients (76 atoms, 70 k-points): 66 s on 16 vCPUs (Intel Xeon).", "r²SCAN+rVV10 single point (76 atoms, 70 k-points): 82 s on 16 vCPUs (Intel Xeon).", "Together these used 39 vCPU-minutes."]}}